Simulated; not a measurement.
{"formula": "Rb2TeI6", "space_group": "Fm-3m", "property": "an insulator's gap by GW with its levels iterated, and r²SCAN's screening held", "method": {"name": "evGW₀, starting from the crystal as relaxed in r²SCAN+rVV10", "program": "VASP 6.6.1; our DFT code", "as_run": ["evGW₀, by VASP on top of our DFT code's G₀W₀, on the structure that r²SCAN+rVV10 relaxed in our DFT code, without spin–orbit coupling or phonons. The levels in G are iterated, while the orbitals and the screening stay r²SCAN's."], "by_quantity": ["band gap, least direct gap: evGW₀"], "in_general": "The quasiparticle levels are put back into the Green's function until they reproduce themselves, while the orbitals and the screening stay r²SCAN's. That suits s and p semiconductors, and fails where r²SCAN's bands are poor. Spin–orbit coupling and phonons are left out. On nine simple solids it missed measured gaps, with phonons' effect removed, by 0.1 eV on average and 0.4 at worst. Our DFT code calculates the first step and VASP the further cycles. Our own scripts extrapolate the first step in plane waves and k-points, add the cycles' change, and interpolate onto denser bands."}, "notes": ["evGW₀, by VASP on top of our DFT code's G₀W₀, on the structure that r²SCAN+rVV10 relaxed in our DFT code, without spin–orbit coupling or phonons. The levels in G are iterated, while the orbitals and the screening stay r²SCAN's."], "structure": {"cell": {"a": 11.579}, "sites": [["Rb", "8c", 0.25, 0.25, 0.25], ["Te", "4a", 0, 0, 0], ["I", "24e", 0.2535, 0, 0]], "relaxed_in": "r²SCAN+rVV10", "starting_structure": "a calculated one from the Materials Cloud three-dimensional crystals database, as copied in the data set Massive Atomic Diversity"}, "values": {"band_gap_by_evGW₀_in_eV": 2.31, "least_direct_gap_by_evGW₀_in_eV": 2.87}, "notes_on_the_results": {"notes": ["Band gap by evGW₀: 2.31 eV, indirect, from W to L. The least direct gap is 2.87 eV, at L. In r²SCAN+rVV10 the valence-band top lies elsewhere, at Γ.", "Between the two edge states r²SCAN gives a gap of 1.42 eV, one step of GW from it gives 2.15 and evGW₀ gives 2.31.", "One step keeps only the share Z of the correction, 0.76 at the top and 0.77 at the bottom, and iterating the levels restores part of the rest.", "Convergence: the first step is our DFT code's, extrapolated in its k-mesh and basis, with a remainder that is fitted to higher cutoffs in small cells. What the cycles add to it is VASP's, on 4 k-points with the screening cut off at 100 eV. The numerical error is about ±0.19 eV, its largest part from the first step's extrapolations.", "Spin–orbit coupling narrows r²SCAN's gap by 0.23 eV, which isn't included."], "on_the_method": {"caveats": ["The numerical error is about ±0.19 eV, its largest part from the first step's extrapolations."], "uncertainty_of_the_calculation": {"band gap": "0.19 eV"}}}, "run_times": {"this_calculation": ["Our DFT code, G₀W₀@r²SCAN quasiparticle energies with their ground state, 4 runs (9 atoms): from 7 s (1 k-point, 949 bands, 100 eV screening cutoff) to 45 s (1 k-point, 1,936 bands, 165 eV screening cutoff) on 4 vCPUs, summing to 93 s.", "Our DFT code, G₀W₀@r²SCAN quasiparticle energies with their ground state, 2 runs (9 atoms): 14 s (3×3×3 k-mesh, 949 bands, 100 eV screening cutoff) and 2.3 min (1 k-point, 3,762 bands, 260 eV screening cutoff) on 16 vCPUs.", "Our DFT code, r²SCAN+rVV10 single point with band energies (9 atoms, 3×3×3 k-mesh, bands at 4 k-points): 6 s on 4 vCPUs (AMD EPYC).", "Our DFT code, r²SCAN single point, 2 runs (9 atoms): 5 s (3×3×3 k-mesh) and 7 s (5×5×5 k-mesh) on 4 vCPUs (AMD EPYC).", "Our DFT code, r²SCAN single point with band energies, 2 runs (9 atoms, 3×3×3 k-mesh): 6 s (bands at 16 k-points) and 8 s (bands at 22 k-points) on 4 vCPUs (AMD EPYC).", "Our DFT code, r²SCAN+SOC single point with band energies (9 atoms, 3×3×3 k-mesh, with a search for the band edges over many further k-points): 17 s on 16 vCPUs (Intel Xeon)."]}}